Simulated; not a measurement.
{"formula": "LaMgIrO6", "space_group": "P312", "property": "magnetic moments under pressure", "method": {"name": "r²SCAN, from cells of slightly less and more volume with the shape and atoms relaxed, at 0 K", "program": "dft", "known_error": "In our tests of r²SCAN on three strongly magnetic metals, the net moment's fall with pressure was within 12% of the measured one in two of them, but three times too small in YFe₂, and in 29 crystals whose d ln m/d ln V was 1 or more, another meta-GGA found no magnetic order in half, and typically differed by a factor of two in the rest."}, "notes": ["The values leave out spin–orbit coupling.", "The remaining notes are on the crystal's structure and ground state.", "Without a U, r²SCAN can turn an insulating oxide or halide with moments into a metal.", "The magnetic orders were compared without spin–orbit coupling, which is strong on Ir, and can change which is lowest.", "r²SCAN can give a metal moments that are too large, or that the real one lacks, and can choose the wrong order."], "caution": "The crystal's structure or ground state is in some doubt; see the notes after the results.", "values": {"log_moment_slope_with_log_volume": 0.02, "hydrostatic_bulk_modulus_GPa": 121}, "structure": {"cell": {"a": 5.208, "c": 5.134}, "sites": [["La", "1a", 0, 0, 0], ["Mg", "1d", "1/3", "2/3", 0.5], ["Ir", "1f", "2/3", "1/3", 0.5], ["O", "6l", 0.3792, 0.0237, 0.7096]], "relaxed_in": "r²SCAN", "starting_structure": "a calculated one from the Alexandria database"}, "ground_state": {"method": "r²SCAN", "program": "dft", "energy_above_hull_meV_per_atom": 76, "magnetic_order": "ferromagnetic"}, "notes_on_the_results": {"notes": ["With 2% less and more volume (steps of 0.02 in ln V), and the shape and atoms relaxed, in the same magnetic order, the pressure changes by +2.52 and −2.33 GPa, which is a bulk modulus of 121 GPa. Each 1% of volume changes a by 0.26% and c by 0.48%.", "The integral of the spin density's size, which is 0.23 μB per atom, changes by −0.04% when squeezed and by +0.04% when stretched, so d ln m/d ln V is 0.02. The net moment doesn't change.", "The remaining notes are on the crystal's structure and ground state.", "The Ir ions lie on a symmetry axis and, by a rough count from the net moment, may have their d level partly filled. Uniform strains that split it led to no clearly lower state, but no run started from a Jahn–Teller distortion that alternates from ion to ion. So r²SCAN could have missed a gap that needs such a distortion, or an order of the orbitals or charges."]}, "run_times": {"this_property": ["r²SCAN relaxation in a fixed cell, 5 runs (9 atoms, 10×10×10 k-mesh, spin-polarised): from 14 s (1 step) to 41 s (4 steps) on 16 vCPUs (AMD EPYC), summing to 2.0 min."]}}